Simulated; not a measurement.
{"title": "A matched pair for the selective deposition of HfO₂: HfCp(NMe₂)₃, with Hacac as the inhibitor, on Cu(111) and on SiO₂", "precursor": "HfCp(NMe₂)₃ [(cyclopentadienyl)tris(dimethylamido)hafnium]", "inhibitor": "Hacac [acetylacetone (enol)]", "co-reactant": "H₂O [water]", "series": ["Selective deposition: each precursor, after Hacac [acetylacetone (enol)], on two surfaces. The first is bare Cu(111), and the second is amorphous SiO₂ with 4.1 OH per nm²", "Selective deposition: HfCp(NMe₂)₃ [(cyclopentadienyl)tris(dimethylamido)hafnium], after each inhibitor, on two surfaces. The first is bare Cu(111), and the second is amorphous SiO₂ with 4.1 OH per nm²"], "method": "Plane-wave PAW DFT, on periodic slabs. Learned potentials quenched any glass and proposed the poses and paths, and r²SCAN+rVV10 refined the lowest, so it gives the structures, bond lengths and charges. The other functionals' energies are single points on those structures, with hybrids only where the slab has a gap. A lower pose or path may exist, and only a few sorts of first reaction were searched. On a layer those were up to three sorts at what is left of the surface, and one attack on the inhibitor.", "known_errors": "Such calculations failed our test of whether they predict a measured selectivity. A kinetic rule, which we fixed beforehand, turned their energies into a call of growth on one surface, on the other, or with no selectivity. It was right for 22 of 50 published cases (44%), where always saying “no selectivity” is right for 25. Of the 25 selective cases it got 6 and had 3 backwards, and it called 9 of the other 25 selective. Where all the functionals agreed it was right for 19 of 38. On 24 further cases it got 11, as does that same guess. This tests the slabs, the energies and that rule together, and says nothing of any one energy's accuracy. The simpler comparisons of rates that are given here weren't tested themselves, and neither they nor the methods' agreement should be read as a forecast of whether or where a film grows. Each surface is one small, ideal patch, which is taken to stay as it is. A rate is that of the most reactive site that was found, however scarce, so a face with few such sites can seem as reactive as one with many. Steps, grain boundaries, dirt, later reactions, the precursor's decomposition in the gas and the growth of nuclei are left out, so a ratio of first steps' rates isn't a film's selectivity. This method's transition states missed our check against measurements: r²SCAN+rVV10 put 18 of 19, mostly of small molecules on silicon and metals, lower against the gas than experiments do, and was off by 0.38 eV on average (76% of their mean size, or 3.7 decades in a rate at 250 °C), and rev-vdW-DF2 by 0.30 eV (59%). A second check judged r²SCAN+rVV10's mean errors by pass marks that we fixed beforehand. Its measurements are mostly of small molecules, and its desorptions mostly of weakly bound ones, near 200 K. The 55 free-energy barriers to desorption from metals were 22% off, mostly too high, which passes, but is no better than guessing one value for all (rev-vdW-DF2 was 30% off, mostly too low, and misses). Without Au and Ag r²SCAN+rVV10's error is 32%, which would miss. The 31 on bare oxides and graphite were 18% off, which passes (rev-vdW-DF2 was 29% off, and misses). The 20 prefactors of desorption were 1.5 decades off, mostly too high, which only just passes, but is no better than guessing one value for all. The 16 free-energy barriers to a first reaction on metals were 26% off, mostly too low, which misses (rev-vdW-DF2 was 26% off, mostly too low, and misses). The 14 free-energy barriers to a layer's decomposition on metals were 51% off, mostly too high, which misses, and is no better than guessing one value for all (rev-vdW-DF2 was 50% off, and misses). The worst was four times too high, in a perfect layer that left its fragments no free site, and 3 more layers gave no value. The 10 chances that a precursor reacts at a collision were 4.2 decades off, too high in 8, which misses, and is no better than guessing one value for all (rev-vdW-DF2 was 4.0 decades off, too high in 8, and misses). About half of those references are our estimates from the dose that saturates a face, whereas the calculation is for its best site. The 12 chances that H₂ or CH₄ reacts at a collision with a metal were 1.6 decades off, too high in 12, which passes (rev-vdW-DF2 was 1.0 decades off, too high in 10, and passes). The 43 full layers' densities were 27% off, which misses. On metals the outcome was right for 42 of 43 molecules that react on heating, and 18 of 27 that leave whole, which misses. Another 5 of its slowest cases hadn't ended. No rate was checked for a precursor of Mo, Ru or Hf, on a native oxide, or for any precursor on a layer. The SiO₂ slab isn't in its lowest form. The values here count from the slab as it was prepared, unless they say otherwise.", "definitions": "Energies are electronic ones, in eV, with no zero-point term. A binding energy, a top and a reaction energy count from the surface and the molecule apart, and are negative where they lie lower. A reaction's top is its highest saddle, or what stands in for one, and its products may lie higher still. Its barrier is that top above the whole molecule's bound state, as it's given. No barrier was searched between that state and the gas or a path's start, so the desorption barrier is taken as the binding's size. A reaction's values are those of the site where its path was followed, and its product may lie lower at another. A table of the fastest reaction's rates takes each method's own fastest at each temperature. But on a layer each reaction's way in from the gas was followed too, and gives the top where it's the harder step. A layer's loss counts from the intact layer, with any co-reactant apart. It's that of one of the better-held molecules, so a weaker one may go sooner, and the last ones later. A method that has no value for it is given r²SCAN+rVV10's in the fates. Those and the uptakes are a freshly dosed layer's, before any co-reactant. A star marks what is bound to the surface, and ·H a molecule or ligand that has taken up a hydrogen.", "rates": {"about": "Rates are by transition-state theory, from each named method's energies on r²SCAN+rVV10's structures, with a value for each temperature. The spread is the range of the methods' logarithms. rev-vdW-DF2 and optB88-vdW are close kin, so their agreement shows little. Gases are ideal, with their translation, rigid rotation, symmetry number and spin. Calculated vibrations are r²SCAN+rVV10's harmonic ones, of the whole molecule and of the surface's light atoms that it engages. A small imaginary one counts as real, and any under 50 cm⁻¹ is raised to that. Estimated vibrations come from a rule of ours, which turns a gas's rigid motions into soft vibrations and is fitted to calculated ones, so their prefactors are only typical ones. On 919 calculated states, most of them outside that fit, it misses the free energy's thermal part by 12% on average (about 13-fold in a rate at 280 °C), and by far more with bulky ligands, so it's shifted to match a like calculated state where there is one. For a bulky precursor that is bonded or reacting on an insulator's layer, that shift instead comes from fits of ours to how tightly its structure is held, made on about 4,000 calculated states. With each face left out in turn, they miss those states' thermal part by 5% on average (about threefold in a rate at 250 °C). They're less sure in the most crowded states, and at a top that is no saddle. On a conductor's layer the same fits are used, and are less sure, since they were made on insulators. They're corrected there by half of their mean miss on the clean face, for that precursor or else for others. Every site is taken to cover 0.2 nm², to match the calculated one, to ignore its neighbours and to trap each molecule that strikes it while it's empty. Desorption follows from that by detailed balance. “At once” marks a constant over kT/h, about 10¹³ s⁻¹, where this theory fails and no spread is given. A reaction's rate is how fast an unreacted site is converted for good, if that were its only reaction. A product can fall back until its by-product leaves, or until a further step uses it up, which is assumed to take a second. Only the time that a site spends unreacted is counted, so a rate can exceed that step's. A layer's group that leaves as a molecule counts as lost only once it's in the gas. An H atom that splits off an arriving molecule on a metal is assumed not to return. The rate includes the wait for a molecule, so it can't exceed the collisions, and methods that all reach that limit may still differ on the barrier. Tunnelling, other conformers and a weakly bound molecule's free gliding are left out, so the spread isn't the whole error. These are single steps on an ideal face, and not rates of growth.", "celsius": [150, 250, 350], "pressures_Pa": {"precursor": 10, "inhibitor": 100, "co-reactant": 100}}, "surfaces": {"Cu(111)": {"is": "bare Cu(111)", "work_function_eV": {"r²SCAN+rVV10": 4.93}}, "SiO₂": {"is": "amorphous SiO₂ with 4.1 OH per nm²", "note": "This is one patch of 1.5 nm² of one glass, whose sites differ from each other and from other patches'. It has strained small rings, and hollows about 5 Å deep.", "slab's_band_edges_from_the_vacuum_eV": {"r²SCAN+rVV10": {"highest_filled": -8.15, "lowest_empty": -1.93}, "HSE06-D3(BJ)": {"highest_filled": -9.09, "lowest_empty": -1.75}}}}, "precursor_on_the_clean_surfaces": {"Cu(111)": {"cell": "0.88 nm², 64 atoms before the gas, 4×4 k-points and 510 eV", "doubts": ["Some of these results are doubtful; see the notes after them."], "whole_molecule": {"held_by": "3 bonds between its N and the face's Cu and 3 bonds between its Hf and the face's Cu", "shortest_distances_Å": {"its N to the face's Cu": 2.24, "its Hf to the face's Cu": 3.09}, "its_most_stretched_bond": "Hf–N, by 4%", "bader_charge_of_the_bound_molecule_e": 0.0, "binding_energy_eV": {"r²SCAN+rVV10": -1.37, "rev-vdW-DF2": -0.8, "optB88-vdW": -1.01, "spread": "0.57 eV (42%)"}, "vibrations": "calculated", "desorption": {"log10_prefactor_per_second_at_250_C": 21.4, "log10_rate_constant_per_second": {"r²SCAN+rVV10": [5.9, 8.9, 10.8], "rev-vdW-DF2": [12.6, "at once", "at once"], "optB88-vdW": [10.1, 12.3, "at once"], "spread": [6.7, null, null]}}}, "fastest_reaction_by_r²SCAN+rVV10_at_250_C": {"equation": "HfCp(NMe₂)₃ → C₁₁H₂₂HfN₃* + H*, by C–H scission", "doubts": ["Some of these results are doubtful; see the notes after them."], "sort": "scission of one of its C–H bonds", "lengths_at_its_top_Å": {"C–H, parting": 1.83}, "bader_charge_of_the_gas's_atoms_at_its_end_e": 0.03, "barrier_eV": {"r²SCAN+rVV10": 0.72, "rev-vdW-DF2": 0.46, "optB88-vdW": 0.47, "spread": "0.26 eV (36%)"}, "reaction_energy_eV": {"r²SCAN+rVV10": -0.87, "rev-vdW-DF2": -0.5, "optB88-vdW": -0.7, "spread": "0.37 eV (43%)"}, "vibrations": "calculated", "log10_prefactor_per_second_at_250_C": 15.0, "notes_on_the_results": {"doubts": ["By r²SCAN+rVV10 at 250 °C its H could return within a second, so its rate holds only if that H is carried off."]}}, "log10_rate_of_the_fastest_reaction_per_site_per_second": {"r²SCAN+rVV10": [4.1, 3.9, 3.3], "rev-vdW-DF2": [2.5, 1.6, 0.9], "optB88-vdW": [4.0, 3.3, 2.5], "spread": [1.6, 2.3, 2.4]}, "other_reactions": [{"equation": "HfCp(NMe₂)₃ → Hf(C₅H₅)(NMe₂)₂* + NMe₂*", "doubts": ["Some of these results are doubtful; see the notes after them."], "r²SCAN+rVV10": {"reaction_energy_eV": -1.3}, "notes_on_the_results": {"doubts": ["At 250 °C its product mostly falls back.", "On its path the molecule comes near its periodic image, so the values include that contact."]}}, {"equation": "HfCp(NMe₂)₃ → Hf(NMe₂)₃* + C₅H₅*", "doubts": ["Some of these results are doubtful; see the notes after them."], "r²SCAN+rVV10": {"reaction_energy_eV": -1.75}, "notes_on_the_results": {"doubts": ["Another proposed path, which might be lower, came to nothing in DFT.", "On its path the molecule comes near its periodic image, so the values include that contact.", "Its reaction energy is that of a lower form of the product, to which no way was calculated."]}}], "notes_on_the_results": {"doubts": ["The bound molecule comes within 2.3 Å of its periodic image, so its energy includes that contact."]}}, "SiO₂": {"cell": "1.45 nm², 101 atoms before the gas, 1×1 k-points and 540 eV", "doubts": ["Some of these results are doubtful; see the notes after them."], "whole_molecule": {"held_by": "1 hydrogen bond between its N and the face's H", "shortest_distances_Å": {"its N to the face's H": 1.6}, "its_most_stretched_bond": "Hf–N, by 5%", "bader_charge_of_the_bound_molecule_e": 0.15, "binding_energy_eV": {"r²SCAN+rVV10": -1.3, "rev-vdW-DF2": -1.15, "optB88-vdW": -1.51, "HSE06-D3(BJ)": -1.37, "ωB97M-V": -1.32, "spread": "0.36 eV (28%)"}, "vibrations": "calculated", "desorption": {"log10_prefactor_per_second_at_250_C": 20.6, "log10_rate_constant_per_second": {"r²SCAN+rVV10": [6.2, 9.0, 10.9], "rev-vdW-DF2": [8.0, 10.4, 12.0], "optB88-vdW": [3.7, 6.9, 9.1], "HSE06-D3(BJ)": [5.4, 8.3, 10.3], "ωB97M-V": [6.0, 8.8, 10.7], "spread": [4.3, 3.5, 2.9]}}}, "fastest_reaction_by_r²SCAN+rVV10_at_250_C": {"equation": "O–H* + HfCp(NMe₂)₃ → O–Hf(C₅H₅)(NMe₂)₂* + HNMe₂", "sort": "exchange of its NMe₂ with the face's O–H", "lengths_at_its_top_Å": {"O–H, parting": 1.85, "H–N, forming": 1.02, "Hf–O, forming": 2.92}, "barrier_eV": "Its top lies below the bound state that is given.", "reaction_energy_with_the_by_product_in_the_gas_eV": {"r²SCAN+rVV10": -1.74, "rev-vdW-DF2": -1.66, "optB88-vdW": -1.95, "HSE06-D3(BJ)": -1.9, "ωB97M-V": -1.85, "spread": "0.29 eV (17%)"}, "desorption_barrier_of_the_by_product_eV": {"r²SCAN+rVV10": 0.58, "rev-vdW-DF2": 0.46, "optB88-vdW": 0.57, "HSE06-D3(BJ)": 0.44, "ωB97M-V": 0.62, "spread": "0.18 eV (31%)"}, "vibrations": "calculated"}, "log10_rate_of_the_fastest_reaction_per_site_per_second": {"r²SCAN+rVV10": [4.1, 4.1, 4.0], "rev-vdW-DF2": [4.1, 4.1, 4.0], "optB88-vdW": [4.1, 4.1, 4.0], "HSE06-D3(BJ)": [4.1, 4.1, 4.0], "ωB97M-V": [4.1, 4.1, 4.0], "spread": [0.0, 0.0, 0.0]}, "other_reactions": [{"equation": "O–H* + HfCp(NMe₂)₃ → O–Hf(NMe₂)₃* + CpH", "doubts": ["Some of these results are doubtful; see the notes after them."], "r²SCAN+rVV10": {"reaction_energy_with_the_by_product_in_the_gas_eV": -0.67}, "notes_on_the_results": {"doubts": ["Another proposed path, which might be lower, came to nothing in DFT."]}}], "notes_on_the_results": {"doubts": ["One of its paths starts from a minimum at about -1.8 eV in r²SCAN+rVV10, which lies below the bound molecule but wasn't counted as whole. A molecule that settles there is held more firmly, and may face higher barriers, than is given."]}}}, "inhibitor_on_the_clean_surfaces": {"Cu(111)": {"cell": "0.88 nm², 64 atoms before the gas, 4×4 k-points and 540 eV", "whole_molecule": {"held_by": "no bond or hydrogen bond, going by distances", "shortest_distances_Å": {"its O to the face's Cu": 2.33}, "bader_charge_of_the_bound_molecule_e": -0.06, "binding_energy_eV": {"r²SCAN+rVV10": -0.81, "rev-vdW-DF2": -0.54, "optB88-vdW": -0.69, "spread": "0.27 eV (33%)"}, "vibrations": "calculated", "desorption": {"log10_prefactor_per_second_at_250_C": 16.5, "log10_rate_constant_per_second": {"r²SCAN+rVV10": [7.9, 9.5, 10.6], "rev-vdW-DF2": [11.1, 12.2, 12.8], "optB88-vdW": [9.3, 10.7, 11.6], "spread": [3.2, 2.7, 2.2]}}}, "fastest_reaction_by_r²SCAN+rVV10_at_250_C": {"equation": "Hacac → acac* + H*, by O–H scission", "doubts": ["Some of these results are doubtful; see the notes after them."], "sort": "scission of its O–H bond", "lengths_at_its_top_Å": {"O–H, parting": 1.39}, "bader_charge_of_the_gas's_atoms_at_its_end_e": -1.04, "barrier_eV": {"r²SCAN+rVV10": 1.0, "rev-vdW-DF2": 1.08, "optB88-vdW": 1.11, "spread": "0.11 eV (11%)"}, "top_eV": {"r²SCAN+rVV10": 0.19, "rev-vdW-DF2": 0.54, "optB88-vdW": 0.42, "spread": "0.35 eV (184%)"}, "vibrations": "calculated", "log10_prefactor_per_second_at_250_C": 12.7, "notes_on_the_results": {"doubts": ["By r²SCAN+rVV10 at 250 °C its H could return within a second, so its rate holds only if that H is carried off.", "Its reaction energy is that of a lower form of the product, to which no way was calculated."]}}, "log10_rate_of_the_fastest_reaction_per_site_per_second": {"r²SCAN+rVV10": [0.5, 0.6, 0.8], "rev-vdW-DF2": [-3.7, -2.8, -2.1], "optB88-vdW": [-2.2, -1.6, -1.1], "spread": [4.2, 3.4, 2.9]}, "other_reactions": [{"equation": "Hacac → C₅H₇O₂* + H*, by C–H scission"}]}, "SiO₂": {"cell": "1.45 nm², 101 atoms before the gas, 1×1 k-points and 540 eV", "whole_molecule": {"held_by": "1 hydrogen bond between its O and the face's H", "shortest_distances_Å": {"its O to the face's H": 1.67}, "bader_charge_of_the_bound_molecule_e": 0.05, "binding_energy_eV": {"r²SCAN+rVV10": -1.15, "rev-vdW-DF2": -1.07, "optB88-vdW": -1.32, "HSE06-D3(BJ)": -1.18, "ωB97M-V": -1.15, "spread": "0.25 eV (22%)"}, "vibrations": "calculated", "desorption": {"log10_prefactor_per_second_at_250_C": 18.1, "log10_rate_constant_per_second": {"r²SCAN+rVV10": [5.5, 7.9, 9.5], "rev-vdW-DF2": [6.5, 8.7, 10.2], "optB88-vdW": [3.5, 6.3, 8.2], "HSE06-D3(BJ)": [5.1, 7.6, 9.3], "ωB97M-V": [5.5, 7.9, 9.6], "spread": [3.0, 2.4, 2.0]}}}, "fastest_reaction_by_r²SCAN+rVV10_at_250_C": {"equation": "OH* + Hacac → acac* + H₂O", "doubts": ["Some of these results are doubtful; see the notes after them."], "sort": "condensation of its O–H with the face's O–H group", "lengths_at_its_top_Å": {"O–H, parting": 1.37, "Si–O, parting": 1.82, "H–O, forming": 1.07, "Si–O, forming": 1.77}, "barrier_eV": {"r²SCAN+rVV10": 1.35, "rev-vdW-DF2": 1.36, "optB88-vdW": 1.5, "HSE06-D3(BJ)": 1.45, "ωB97M-V": 1.43, "spread": "0.15 eV (11%)"}, "top_eV": {"r²SCAN+rVV10": 0.2, "rev-vdW-DF2": 0.3, "optB88-vdW": 0.18, "HSE06-D3(BJ)": 0.27, "ωB97M-V": 0.28, "spread": "0.12 eV (60%)"}, "desorption_barrier_of_the_by_product_eV": {"r²SCAN+rVV10": 0.53, "rev-vdW-DF2": 0.36, "optB88-vdW": 0.45, "HSE06-D3(BJ)": 0.33, "ωB97M-V": 0.49, "spread": "0.20 eV (38%)"}, "vibrations": "calculated", "log10_prefactor_per_second_at_250_C": 11.8, "notes_on_the_results": {"doubts": ["A stretch of its way has no located saddle, and a higher one may lie there."]}}, "log10_rate_of_the_fastest_reaction_per_site_per_second": {"r²SCAN+rVV10": [-4.3, -3.6, -3.2], "rev-vdW-DF2": [-5.4, -4.6, -4.0], "optB88-vdW": [-4.3, -3.5, -3.0], "HSE06-D3(BJ)": [-4.3, -4.2, -3.7], "ωB97M-V": [-4.2, -4.0, -3.8], "spread": [1.2, 1.1, 1.0]}, "other_reactions": [{"equation": "Hacac → acac* + H*, by O–H scission, opening one of the face's Si–O bonds", "notes_on_the_results": {"doubts": ["At 250 °C its product mostly falls back."]}}]}}, "inhibitor_layers": {"Cu(111)": {"form": "a layer of C₅H₇O₂ from Hacac, held by O–Cu bonds (Hacac → C₅H₇O₂* + ½ H₂)", "molecules_in_the_cell": 4, "molecules_per_nm2": 2.7, "height_Å": 4.5, "bonds_to_the_face": {"O–Cu": {"for_each_molecule": 3.8, "mean_Å": 2.13}}, "share_of_the_face_hidden_from_above": 0.86, "widest_opening_from_above_Å": 1.4, "widest_opening_with_one_missing_Å": 4.9, "energy_of_adding_the_first_eV": {"r²SCAN+rVV10": -0.77, "rev-vdW-DF2": -0.24, "optB88-vdW": -0.4, "spread": "0.53 eV (69%)"}, "loss_by_H₂O": {"equation": "C₅H₇O₂* + H₂O → Hacac + OH*", "doubts": ["An estimate of a top's vibrations is raised by 0.13 eV at 500 K, which is the median excess of the calculated ones in like losses.", "Some of these results are doubtful; see the notes after them."], "top_eV": {"r²SCAN+rVV10": -0.08, "rev-vdW-DF2": -0.04, "optB88-vdW": -0.05, "spread": "0.04 eV"}, "reaction_energy_with_the_by_product_in_the_gas_eV": {"r²SCAN+rVV10": 0.63, "rev-vdW-DF2": 0.44, "optB88-vdW": 0.67, "spread": "0.23 eV (37%)"}, "vibrations": "calculated and estimated", "log10_rate_per_molecule_per_second": {"r²SCAN+rVV10": [-0.1, 1.2, 2.0], "rev-vdW-DF2": [1.9, 2.4, 2.6], "optB88-vdW": [-0.7, 0.8, 1.7], "spread": [2.6, 1.6, 0.9]}, "notes_on_the_results": {"doubts": ["A constrained structure stands in for its transition state, so its rate is rough.", "This is of H₂O's binding. The face has rearranged under the bound molecule, in that 2 of its Cu–O bonds parted. The binding includes that, and no barrier to it was searched for."]}}}, "SiO₂": {"doubts": ["Some of these results are doubtful; see the notes after them."], "molecules_in_the_cell": 1, "molecules_per_nm2": 0.7, "height_Å": 4.3, "bonds_to_the_face": {"O–Si": {"for_each_molecule": 2.0, "mean_Å": 1.82}}, "hydrogen_bonds": {"the face's O–H to its O": {"for_each_molecule": 1.0, "mean_Å": 1.97}}, "share_of_the_face_hidden_from_above": 0.24, "widest_opening_from_above_Å": 8.0, "face's_protons_left_in_the_cell": {"O–H": 7}, "energy_of_adding_the_first_eV": {"r²SCAN+rVV10": -1.19, "rev-vdW-DF2": -1.0, "optB88-vdW": -1.19, "HSE06-D3(BJ)": -1.16, "ωB97M-V": -1.25, "spread": "0.25 eV (21%)"}, "notes_on_the_results": {"doubts": ["By r²SCAN+rVV10 this form wouldn't be taken up in 100 s at 100 Pa and then stay for a second, between 100 and 300 °C, so the layer may not form.", "The layer that we call full hides 24% of the face, not counting the face's own groups, and has an opening 8.0 Å wide. One more molecule can be added, and only our criterion on its energy stops the layer there."]}}}, "precursor_on_a_full_layer": {"Cu(111)": {"cell": "1.48 nm², with 164 atoms in the slab and its layer, 2×2 k-points and a cutoff of 540 eV", "doubts": ["Some of these results are doubtful; see the notes after them."], "not_searched": ["The clean face's reaction HfCp(NMe₂)₃ → Hf(NMe₂)₃* + C₅H₅* wasn't searched here."], "whole_molecule": {"held_by": "no bond or hydrogen bond, going by distances", "shortest_distances_Å": {"its H to the face's Cu": 2.67}, "height_of_its_Hf_above_the_undisturbed_layer's_highest_heavy_atom_Å": 2.7, "bader_charge_of_the_bound_molecule_e": -0.01, "binding_energy_eV": {"r²SCAN+rVV10": -0.71, "rev-vdW-DF2": -0.62, "optB88-vdW": -1.02, "spread": "0.40 eV (56%)"}, "vibrations": "estimated", "desorption": {"log10_rate_constant_per_second": {"r²SCAN+rVV10": [11.9, "at once", "at once"], "rev-vdW-DF2": ["at once", "at once", "at once"], "optB88-vdW": [8.3, 10.4, 11.7]}}}, "fastest_reaction_by_r²SCAN+rVV10_at_250_C": {"equation": "HfCp(NMe₂)₃ → C₁₁H₂₂HfN₃* + H*, by C–H scission", "doubts": ["Some of these results are doubtful; see the notes after them."], "sort": "scission of one of its C–H bonds", "lengths_at_its_top_Å": {"C–H, parting": 2.15}, "barrier_eV": {"r²SCAN+rVV10": 1.43, "rev-vdW-DF2": 1.42, "optB88-vdW": 1.46, "spread": "0.04 eV (3%)"}, "top_eV": {"r²SCAN+rVV10": 0.72, "rev-vdW-DF2": 0.8, "optB88-vdW": 0.44, "spread": "0.36 eV (50%)"}, "reaction_energy_eV": {"r²SCAN+rVV10": 0.44, "rev-vdW-DF2": 0.44, "optB88-vdW": 0.07, "spread": "0.37 eV (84%)"}, "vibrations": "estimated", "log10_prefactor_per_second_at_250_C": 12.3, "notes_on_the_results": {"doubts": ["By r²SCAN+rVV10 at 250 °C its H could return within a second, so its rate holds only if that H is carried off.", "Its product has a HfC₁₁H₂₂N₃ with no bond to the face or the layer. Whether that would stay wasn't calculated.", "The search moved inhibitors by up to 2.9 Å across the face, and the energies include that. No barrier to those moves was calculated, so the layer may block more than this shows."]}}, "log10_rate_of_the_fastest_reaction_per_site_per_second": {"r²SCAN+rVV10": [-11.0, -9.5, -8.4], "rev-vdW-DF2": [-12.0, -10.3, -9.1], "optB88-vdW": [-7.7, -6.8, -6.2], "spread": [4.3, 3.5, 2.9]}, "other_reactions": [{"equation": "[C₅H₇O₂]* + HfCp(NMe₂)₃ → NMe₂* + [C₅H₇O₂]Hf(C₅H₅)(NMe₂)₂*, where the inhibitor's group is in square brackets", "doubts": ["Some of these results are doubtful; see the notes after them."], "r²SCAN+rVV10": {"top_eV": 0.72, "reaction_energy_eV": -1.46}, "notes_on_the_results": {"doubts": ["Its saddle wasn't followed down to the reactants and the products.", "Its product is a neutral HfC₁₄H₂₄N₂O₂ with no bond to the face or the layer, which could desorb. That wasn't calculated, so its rate isn't that of anything's staying, and leaves out any escape before that product falls back."]}}], "notes_on_the_results": {"doubts": ["The search moved inhibitors by up to 3.7 Å across the face, and the energies include that. No barrier to those moves was calculated, so the layer may block more than this shows."]}}, "SiO₂": "It wasn't calculated, since this layer isn't shown to stay at any of these temperatures, by any of the methods."}, "precursor_on_a_layer_with_one_molecule_missing": {"Cu(111)": {"cell": "1.48 nm², with 150 atoms in the slab and its layer, 2×2 k-points and a cutoff of 540 eV", "not_searched": ["The clean face's reaction HfCp(NMe₂)₃ → Hf(NMe₂)₃* + C₅H₅* wasn't searched here.", "The products of scission of one of its C–H bonds didn't keep their bonds as DFT relaxed them."], "whole_molecule": {"held_by": "no bond or hydrogen bond, going by distances", "shortest_distances_Å": {"its C to the face's Cu": 2.72}, "height_of_its_Hf_above_the_undisturbed_layer's_highest_heavy_atom_Å": 1.4, "bader_charge_of_the_bound_molecule_e": 0.03, "binding_energy_eV": {"r²SCAN+rVV10": -1.14, "rev-vdW-DF2": -0.93, "optB88-vdW": -1.31, "spread": "0.38 eV (33%)"}, "vibrations": "estimated", "desorption": {"log10_prefactor_per_second_at_250_C": 19.1, "log10_rate_constant_per_second": {"r²SCAN+rVV10": [6.9, 9.2, 10.8], "rev-vdW-DF2": [9.3, 11.2, 12.5], "optB88-vdW": [4.9, 7.6, 9.4], "spread": [4.4, 3.6, 3.1]}}}, "fastest_reaction_by_r²SCAN+rVV10_at_250_C": {"equation": "[C₅H₇O₂]* + HfCp(NMe₂)₃ → NMe₂* + [C₅H₇O₂]Hf(C₅H₅)(NMe₂)₂*, where the inhibitor's group is in square brackets", "doubts": ["Some of these results are doubtful; see the notes after them."], "sort": "an attack at the O that anchors the inhibitor, with a ligand going to the face's Cu", "lengths_at_its_top_Å": {"Hf–N, parting": 3.42, "Hf–O, forming": 2.03}, "barrier_eV": {"r²SCAN+rVV10": 0.91, "rev-vdW-DF2": 0.89, "optB88-vdW": 0.88, "spread": "0.03 eV (3%)"}, "top_eV": {"r²SCAN+rVV10": -0.23, "rev-vdW-DF2": -0.04, "optB88-vdW": -0.42, "spread": "0.38 eV (165%)"}, "reaction_energy_eV": {"r²SCAN+rVV10": -1.59, "rev-vdW-DF2": -1.49, "optB88-vdW": -1.85, "spread": "0.36 eV (23%)"}, "vibrations": "estimated", "log10_prefactor_per_second_at_250_C": 11.4, "notes_on_the_results": {"doubts": ["Its saddle wasn't followed down to the reactants and the products.", "Its product is a neutral HfC₁₄H₂₄N₂O₂ with no bond to the face or the layer, which could desorb. That wasn't calculated, so its rate isn't that of anything's staying, and leaves out any escape before that product falls back."]}}, "log10_rate_of_the_fastest_reaction_per_site_per_second": {"r²SCAN+rVV10": [-1.9, -2.3, -3.6], "rev-vdW-DF2": [-4.1, -4.1, -4.6], "optB88-vdW": [0.4, -0.4, -1.6], "spread": [4.5, 3.7, 3.0]}, "other_reactions": [{"equation": "HfCp(NMe₂)₃ → Hf(C₅H₅)(NMe₂)₂* + NMe₂*", "doubts": ["Some of these results are doubtful; see the notes after them."], "r²SCAN+rVV10": {"reaction_energy_eV": -0.19}, "notes_on_the_results": {"doubts": ["At 250 °C its product mostly falls back.", "Its saddle wasn't followed down to the reactants and the products.", "The search moved inhibitors by up to 2.0 Å across the face, and the energies include that. No barrier to those moves was calculated, so the layer may block more than this shows."]}}]}, "SiO₂": "It wasn't calculated, since this layer isn't shown to stay at any of these temperatures, by any of the methods."}, "comparison": {"about": "These are calculated steps on ideal slabs, and no forecast of whether or where a film grows, even where the methods agree. A rule that we built on such steps called 22 of 50 published cases of selective deposition rightly (44%), where always saying “no selectivity” gets 25. What follows comes from the same states as the rates above. The precursor's uptake is how often an empty site gains it for at least a second. Where the bound molecule stays that long, every collision is assumed to count, less any that a calculated saddle before that state turns back. Otherwise it's the collisions times the chance of its likeliest reaction that leaves its central atom there. It has a range where a product can fall back or carry that atom off, or where the whole molecule, if it ignored its neighbours, would fill most sites but leaves within a second, as the further step that uses that state up takes a second or no time. Where r²SCAN+rVV10 has a by-product leave within that second, its calculated exit is the further step, and gives no range. By our own criterion the inhibitor stays where a lone molecule takes the layer's form within 100 s at 100 Pa, and then can't return to the gas within a second. A form that loses an H to a metal, or an acidic one to a bare metallic nitride's N or a metal's adsorbed O (whose hop to the metal is assumed), stays instead unless it's over 0.2 eV uphill in free energy, with that H adsorbed or gone as H₂ at 0.1 Pa, and always where we lack the H's energy. The layer is then taken to be complete, unless heat removes one of its molecules, or takes one over the top of a scission on a metal (other than a β hydrogen's), within a second, which may only thin it, and the precursor then has no rate. Nor has it where a form that wouldn't last crosses such a top, or loses one of two fragments other than H, sooner than it returns to the gas. Otherwise, where no form stays the surface is taken to be clean, though a few molecules may still break there, and where only another form does, whose layer wasn't calculated, the precursor has no rate. A layer is full by our own cut-off on what a further molecule gains, and a missing molecule's site is as it was before the inhibitor came. Further bonds, cross-links and reactions of a molecule's leftover ligands are left out, and only a few sorts of loss were searched. A form that has given off a by-product is assumed not to return, though on a hydroxylated oxide it might, by taking a neighbouring OH's proton.", "the_inhibitor's_fate": {"Cu(111)": {"note": "These leave out its decomposition, which has no calculated rate.", "r²SCAN+rVV10": ["stays unless it decomposes", "stays unless it decomposes", "stays unless it decomposes"], "rev-vdW-DF2": ["doesn't stay", "doesn't stay", "doesn't stay"], "optB88-vdW": ["reacts too slowly to stay", "stays only if its by-product can't return", "doesn't stay"]}, "SiO₂": {"r²SCAN+rVV10": ["reacts too slowly to stay", "doesn't stay", "doesn't stay"], "rev-vdW-DF2": ["reacts too slowly to stay", "doesn't stay", "doesn't stay"], "optB88-vdW": ["reacts too slowly to stay", "doesn't stay", "doesn't stay"], "HSE06-D3(BJ)": ["reacts too slowly to stay", "doesn't stay", "doesn't stay"], "ωB97M-V": ["reacts too slowly to stay", "reacts too slowly to stay", "doesn't stay"]}}, "log10_of_the_precursor's_uptake_on_Cu(111)_over_that_on_SiO₂": {"without the inhibitor": {"r²SCAN+rVV10": [0.0, -0.1, -0.8], "rev-vdW-DF2": [-1.6, -2.5, -3.1], "optB88-vdW": [-0.1, -0.8, -1.6], "spread": [1.6, 2.4, 2.3]}}, "at_250_C": {"the inhibitor": "By r²SCAN+rVV10, on Cu(111) the inhibitor stays unless it decomposes, and on SiO₂ it doesn't stay. On Cu(111) the layer's form lasts only if the H that it loses is carried off. On Cu(111) H₂O removes a better-held molecule of the layer in very roughly 10^-1 s (C₅H₇O₂* + H₂O → Hacac + OH*, +0.6 eV). What that leaves can differ from the calculated gap. On Cu(111) no rate is given for the layer's loss by heat. On SiO₂ the inhibitor would react in about 10^3.6 s, so a longer dose or a slightly lower barrier would leave some of it. By rev-vdW-DF2, on Cu(111) it doesn't stay.", "without the inhibitor": "By r²SCAN+rVV10, on Cu(111) the precursor is taken up by reacting (HfCp(NMe₂)₃ → C₁₁H₂₂HfN₃* + H*, by C–H scission), at about 10^4 s⁻¹. On Cu(111) that holds only if the H that it loses doesn't return, which is unlikely unless it reacts further, as the step is uphill in free energy even with that H gone as H₂. On SiO₂ the precursor is taken up by reacting (O–H* + HfCp(NMe₂)₃ → O–Hf(C₅H₅)(NMe₂)₂* + HNMe₂), at about 10^4 s⁻¹. Its calculated uptake is within tenfold on the two by r²SCAN+rVV10 and optB88-vdW, but at least tenfold faster on SiO₂ by rev-vdW-DF2. It's over 1 s⁻¹ on both by all 3 methods."}}, "run_times": {"about": "Measured hours of all the calculations that this pair draws on, most of which other records share. A card is a GPU.", "programs": ["dft", "dft", "PET-MAD-S 1.6.0", "dft-python", "simple-dftd3 1.7"], "r²SCAN+rVV10": {"core_hours": 2259.65, "card_hours": 0.39}, "rev-vdW-DF2": {"core_hours": 226.08}, "optB88-vdW": {"core_hours": 193.01}, "HSE06-D3(BJ)": {"core_hours": 2.61, "card_hours": 0.13}, "ωB97M-V": {"core_hours": 16.8, "card_hours": 0.28}, "searches, and other runs": {"core_hours": 908.08, "card_hours": 0.32}}}